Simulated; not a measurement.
{"formula": "Sc2NbGe2", "space_group": "P4/mbm", "property": "relaxed structure and formation energy", "method": {"name": "r²SCAN", "program": "dft", "known_error": "On alloys and other crystals with few anions or none in our tests, it missed measured formation enthalpies by 0.05 eV per atom and volumes by 1.5% on average. Its competing phases and elements may have used any of our builds. Put on one zero, their energies agreed within 0.13 meV per atom in nine of ten, but about one magnetic run in fifty ended in another state."}, "notes": ["A learned potential took the relaxation's first steps, and DFT finished it. No distortion of lower symmetry was looked for, except any that an order of spins or orbitals brings, so the crystal may be unstable against one.", "The hull is built from a list of measured and predicted phases of these elements, in the same method. Most of those were relaxed by a learned potential and then loosely by DFT, which in a few left the potential's cell as it was.", "In our tests the cohesive energies of 22 transition metals missed by 0.4 eV per atom on average, and a compound carries its elements' errors in proportion.", "The states at the Fermi level are averaged over about 0.1 eV.", "The formation energy is relative to hcp Sc (ferromagnetic in r²SCAN, unlike the real metal; the moments lower that metal by about 40 meV per Sc atom), bcc Nb and diamond Ge.", "Our list of phases has no other structure of this formula, so none was compared."], "caution": "Some of these results are doubtful; see the notes after them.", "values": {"formation_energy_eV_per_atom": -0.73, "energy_above_hull_meV_per_atom": 99, "cohesive_energy_eV_per_atom": 5.18, "band_gap_eV": 0.0, "states_at_fermi_level_per_eV_per_atom": 0.34, "unenhanced_sommerfeld_coefficient_mJ_per_K2_per_mol_of_atoms": 0.8, "density_g_per_cm3": 5.79, "volume_Å3_per_atom": 18.83, "magnetic_order": "antiferromagnetic", "kind_of_order_is_decided_in_this_method": true, "net_moment_μB_per_formula_unit": 0.0, "dimensions_of_bonding": 3, "is_polar": false, "nearest_neighbours_Å": {"Ge–Ge": 2.6, "Sc–Ge": 2.73, "Nb–Ge": 2.74}, "neighbours": {"Sc": "6 Ge (2 at 2.73 and 4 at 2.88 Å), 4 Nb at 3.22 Å and 5 Sc (1 at 3.43 and 4 at 3.67 Å)", "Nb": "4 Ge at 2.74 Å and 8 Sc at 3.22 Å [distorted cuboctahedron]", "Ge": "1 Ge at 2.60 Å, 6 Sc (2 at 2.73 and 4 at 2.88 Å) and 2 Nb at 2.74 Å"}, "shortest_distances_of_other_pairs_Å": {"Nb–Nb": 3.83}, "lowest_mixture_of_other_formulas": [{"formula": "Sc2Nb3Ge4", "space_group": "Pnma", "share_of_atoms": 0.45, "formation_energy_eV_per_atom": -0.785, "structure_is_from": "the Materials Project"}, {"formula": "Sc5Ge3", "space_group": "P6_3/mcm", "share_of_atoms": 0.4, "formation_energy_eV_per_atom": -0.919, "structure_is_from": "the Materials Project"}, {"formula": "ScNbGe", "space_group": "P4/nmm", "share_of_atoms": 0.15, "formation_energy_eV_per_atom": -0.723, "structure_is_from": "OQMD"}], "energy_above_that_mixture_meV_per_atom": 99}, "structure": {"cell": {"a": 7.007, "c": 3.835}, "sites": [["Sc", "4g", 0.1732, 0.6732, 0], ["Nb", "2b", 0, 0, 0.5], ["Ge", "4h", 0.3688, 0.8688, 0.5]], "relaxed_in": "r²SCAN", "before_relaxation": {"source": "a calculated one from the Alexandria database", "space_group": "P4/mbm", "cell": {"a": 7.049, "c": 3.781}, "sites": [["Sc", "4g", 0.1726, 0.6726, 0], ["Nb", "2b", 0, 0, 0.5], ["Ge", "4h", 0.3669, 0.8669, 0.5]]}}, "notes_on_the_results": {"notes": ["Only some starts reach its moments, and DFT often gives such a metal moments that the real one lacks, so this one's may not be real."]}, "run_times": {"relaxation_and_ground_state": ["The learned potential PET-MAD, first guess at the structure, which DFT may not use (10 atoms): 10 s on 4 vCPUs (Intel Xeon).", "r²SCAN single point, 10 runs (10 atoms): from 8 s (192 k-points, light settings) to 44 s (225 k-points, spin-polarised, light settings) on 4 vCPUs, summing to 3.9 min.", "r²SCAN single point, 7 runs (20 atoms, spin-polarised): from 10 s to 30 s (both of those: 96 k-points, light settings) on 16 vCPUs (AMD EPYC), summing to 2.2 min.", "r²SCAN relaxation, 6 runs: from 9 s (10 atoms, 450 k-points, 4 steps) to 22 s (20 atoms, 96 k-points, spin-polarised, 5 steps) on 16 vCPUs (AMD EPYC), summing to 86 s.", "r²SCAN single point with band energies (20 atoms, 250 k-points, bands at 88 k-points, spin-polarised): 85 s on 16 vCPUs (Intel Xeon).", "Together these used 96 vCPU-minutes."]}}